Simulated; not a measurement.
{"property": "hyperfine couplings of a paramagnetic defect, as ESR and ENDOR would see them", "host": "zinc-blende GaP", "formula": "GaP", "defect": "Cd on a site of Ga next to O on a site of P", "symbol": "Cd_Ga–O_P", "charge": -1, "spin_S": "1/2", "method": "Every coupling is calculated by DFT, and not measured, in the plane-wave PAW program VASP 6.6.1 (a patched build), with the tensors as in Szász, Hornos, Marsman and Gali (Phys. Rev. B 88, 075202). Each is under its method's name: the screened hybrid HSE06; DD-PBE0, an unscreened hybrid with a share of 1/ε∞ = 0.107 of exact exchange (with ε∞ from r²SCAN in our DFT code); the meta-GGA r²SCAN; or the GGA PBEsol. With less exact exchange a trapped carrier tends to spread further. The cell has 216 sites, on r²SCAN's lattice from our DFT code, with one mean-value k-point, a cutoff of 400 eV and the PAW files Cd_GW, Ga_GW, O and P_GW. The starting structure and the spin came from an earlier search over sites, shapes and spins, in r²SCAN and HSE06 in our DFT code. HSE06 relaxed it at that spin, aiming at forces under 0.05 eV/Å. Each method was then made self-consistent at that one structure and spin, from HSE06's orbitals. To show the one k-point's error, which is probably smaller in the hybrids, PBEsol was also run on a 2×2×2 Monkhorst–Pack mesh. The contact term includes VASP's perturbative term for the core's polarisation at O, which VASP finds with a GGA's potential in every method. It leaves out the frozen core's polarisation at Cd, Ga and P. No quadrupole coupling is given for Ga, as the field gradient there depends too much on the PAW file or on spin–orbit coupling. The calculation is scalar-relativistic, with no spin–orbit coupling, and so has no g shift and no orbital term. It has no vibrations either. Nuclear spins, moments and abundances are from EasySpin's table, after Stone (IAEA INDC(NDS)-0658 and 0650).", "lab_check": "For nuclei other than transition-metal guests' own, the method passed its check against 73 measured couplings of 45 centres: HSE06's median error in a coupling's size was 7%, with 65 within 30%. DD-PBE0's was 7%, r²SCAN's 10% and PBEsol's 19%. HSE06's median error in 16 measured quadrupole couplings' sizes was 8%, and 58 of 71 centres had the point group of their source's model. Signs weren't checked, and many of the measured values were read from abstracts or from others' tables. Another 8 measured centres have no finished calculation.", "known_error": "In tests in HSE06 on a few centres, the largest coupling of the atom with the most spin changed by up to 7% in a cell twice as large (5 centres, in SiC, AlN, Si₃N₄ and HfO₂), by up to 3% with a higher cutoff and finer grids (9 centres), and by under 1% when relaxed further (10). In the first two of those tests, weaker couplings changed by up to 11% and 6%. All of those were at the Γ point. For five more centres in smaller cells of InGaZnO₄, In₂O₃ and ZnO, three of them at a mean-value point, the higher cutoff and finer grids changed none by over 4%. In narrower gaps the spin reaches further, and the errors are larger: for Se⁺ in Si, in PBEsol, 512 sites on a mesh changed the nearest Si's coupling by about 20%, and a weaker one by over a factor of two. Each PAW file was tested on a few small radicals or free ions, against all-electron X2C in PySCF in the same functional, with the coupling's operator by our own code. Each isotope below has VASP's error in a for the worst test with s-like spin, and for the worst with pure p or d spin, whose a comes from polarisation alone, where there was such a test. Those errors are percentages of the all-electron HSE06 value, and a positive one lies on the side away from zero. With p or d spin, much of r²SCAN's and PBEsol's difference from HSE06 in a is this error in the core's treatment, so b and the atoms' spins compare the functionals more fairly. The field gradients weren't tested in that way. Quadrupole couplings of B, Zn, Ga, Ge and In may be somewhat off. Searching 61 defects again, with three times the random moves, found a lower state at 7 of their 183 stable charges (4%).", "definitions": "Couplings are for H = S·A·I, with the state's whole spin S, and include the sign of the isotope's magnetic moment. The isotropic part a is the contact term. The axial part b is half of the dipolar principal value of largest size, so an axial tensor has a + 2b along its axis and a − b across it. At g = 2, 28.0 MHz splits a line by 1 mT. Vzz is the electric field gradient's principal value of largest size, and η is |Vxx − Vyy|/|Vzz|. In the methods other than HSE06, b and Vzz are from the principal values whose axes lie nearest to HSE06's. An atom's spin is the net spin, in electrons, of all the space that is nearer to it than to any other atom, so a vacancy's is shared among its neighbours. The parts by angular momentum are those within its PAW sphere, which misses much of a diffuse orbital and can take in some of a neighbour's. Places are in Å from the defect's middle. They and the axes are in the Cartesian frame of the primitive cell below. A small v is a vacancy.", "notes": ["In the search this charge was never the lowest, at any Fermi level in the gap, so it would be seen only out of equilibrium, as after light or irradiation.", "In HSE06 14% of the net spin lies on the half of the cell's atoms that are furthest from the defect and from its main spins, so its couplings probably depend on the cell's size."], "structure_in_HSE06": {"in_words": "One O lies 0.32 Å from a 4-fold site of P, with 3 Ga at 2.05 Å and 1 Cd at 2.43 Å. One Cd lies on a 4-fold site of Ga, with 1 O at 2.43 Å and 3 P at 2.52 Å. Those two atoms are 2.43 Å apart.", "atoms_as_element_x_y_z_spin": ["O -0.70 0.70 -0.70 0.08", "Cd 0.70 -0.70 0.70 0.06", "Ga -1.77 -0.68 -1.77 0.11", "Ga -1.77 1.76 0.68 0.11", "Ga 0.68 1.77 -1.77 0.11", "P 2.23 0.58 2.23 0.01", "P 2.23 -2.23 -0.58 0.01", "P -0.58 -2.23 2.23 0.01"]}, "spin_on_all_atoms_by_element": {"HSE06": {"Cd": 0.06, "Ga": 0.51, "O": 0.09, "P": 0.34}, "DD-PBE0": {"Cd": 0.05, "Ga": 0.5, "O": 0.09, "P": 0.36}, "r²SCAN": {"Cd": 0.05, "Ga": 0.49, "O": 0.08, "P": 0.37}, "PBEsol": {"Cd": 0.05, "Ga": 0.49, "O": 0.09, "P": 0.38}, "PBEsol on the mesh": {"Cd": 0.06, "Ga": 0.48, "O": 0.09, "P": 0.38}}, "isotopes": {"¹⁷O": {"I": "5/2", "γ/2π_MHz/T": -5.774, "Q_barn": -0.0256, "natural_abundance_percent": 0.038, "tests_on_radicals": {"with s-like spin": {"all_electron_a_in_HSE06_MHz": -275, "VASP's_error_percent": {"HSE06": 3, "r²SCAN": 15, "PBEsol": 6}}, "with pure p spin": {"all_electron_a_in_HSE06_MHz": -58.8, "VASP's_error_percent": {"HSE06": 5, "r²SCAN": 69, "PBEsol": 19}}, "VASP's_error_in_b_in_HSE06_percent": 2}}, "¹¹¹Cd": {"I": "1/2", "γ/2π_MHz/T": -9.069, "natural_abundance_percent": 12.8, "tests_on_radicals": {"with s-like spin": {"all_electron_a_in_HSE06_MHz": -3658, "VASP's_error_percent": {"HSE06": -2, "r²SCAN": -4, "PBEsol": 2}}, "VASP's_error_in_b_in_HSE06_percent": 3}}, "⁶⁹Ga": {"I": "3/2", "γ/2π_MHz/T": 10.248, "Q_barn": 0.171, "natural_abundance_percent": 60.108, "tests_on_radicals": {"with s-like spin": {"all_electron_a_in_HSE06_MHz": 1783, "VASP's_error_percent": {"HSE06": 1, "r²SCAN": -4, "PBEsol": 1}}, "with pure p spin": {"all_electron_a_in_HSE06_MHz": -310, "VASP's_error_percent": {"HSE06": 6, "r²SCAN": 39, "PBEsol": 2}}, "VASP's_error_in_b_in_HSE06_percent": 3}}, "³¹P": {"I": "1/2", "γ/2π_MHz/T": 17.251, "natural_abundance_percent": 100.0, "tests_on_radicals": {"with s-like spin": {"all_electron_a_in_HSE06_MHz": 1159, "VASP's_error_percent": {"HSE06": 2, "r²SCAN": -4, "PBEsol": 3}}, "with pure p spin": {"all_electron_a_in_HSE06_MHz": 131, "VASP's_error_percent": {"HSE06": 14, "r²SCAN": -21, "PBEsol": 31}}, "VASP's_error_in_b_in_HSE06_percent": -1}}}, "about_the_shells": "No symmetry was imposed on the runs. The approximate point group has those of the crystal's operations that keep the nearby atoms within 0.07 Å (0.2 Å in a flexible network, if its bonds match), and the main spins and their couplings within 15%, in HSE06 or on a mesh if one was run. Spins and tensors are averaged over it, since the supercell and its k-point often have less symmetry than the defect. Where they split like nuclei by more than that, the group found is too low. A shell is the nuclei of one element that lie about as far from the defect's middle and whose principal values match within about 5% of the largest, by symmetry or by chance. Its values are their mean, and its place, neighbours and axis are those of one of them. Only the defect's own atoms, those with the most spin and the most strongly coupled are given, and none that lies nearly as close to the defect's image in the next cell. The values are for one frozen structure, whose spin can be gathered on fewer atoms than ESR finds. A real centre that hops or tunnels between like distortions shows their average, and one on another of the host's sites may differ.", "approximate_point_group": "C3v", "shells": [{"nucleus": "¹⁷O", "count": 1, "role": "the defect's own", "place_Å": "-0.70 0.70 -0.70", "from_the_nearest_atom_with_the_most_spin_Å": 2.05, "neighbours": "3 Ga at 2.05 Å and 1 Cd at 2.43 Å", "spin_on_each_atom": {"HSE06": 0.085, "DD-PBE0": 0.085, "r²SCAN": 0.082, "PBEsol": 0.085, "PBEsol on the mesh": 0.088}, "spin_in_its_sphere_in_HSE06": {"s": 0.042, "p": -0.024}, "isotropic_a_MHz": {"HSE06": -414, "DD-PBE0": -386, "r²SCAN": -376, "PBEsol": -349, "PBEsol on the mesh": -359}, "core's_part_of_a_in_HSE06_MHz": -13.7, "axial_b_MHz": {"HSE06": -1.63, "DD-PBE0": -1.11, "r²SCAN": -1.21, "PBEsol": -0.62, "PBEsol on the mesh": -0.54}, "principal_values_in_HSE06_MHz": [-417, -412, -412], "axis_of_b_in_HSE06": "0.58 -0.58 0.58", "quadrupole_coupling_eQVzz/h_MHz": {"HSE06": 3.97, "DD-PBE0": 3.74, "r²SCAN": 3.8, "PBEsol": 3.42, "PBEsol on the mesh": 3.58}, "η_in_HSE06": 0.0}, {"nucleus": "¹¹¹Cd", "count": 1, "role": "the defect's own", "caution": "Some of these results are doubtful; see the notes after them.", "place_Å": "0.70 -0.70 0.70", "from_the_nearest_atom_with_the_most_spin_Å": 3.49, "neighbours": "1 O at 2.43 Å and 3 P at 2.52 Å", "spin_on_each_atom": {"HSE06": 0.059, "DD-PBE0": 0.054, "r²SCAN": 0.05, "PBEsol": 0.049, "PBEsol on the mesh": 0.057}, "spin_in_its_sphere_in_HSE06": {"s": 0.009, "p": 0.017, "d": -0.002, "f": 0.001}, "isotropic_a_MHz": {"HSE06": -240, "DD-PBE0": -215, "r²SCAN": -217, "PBEsol": -177, "PBEsol on the mesh": -282}, "axial_b_MHz": {"HSE06": -15.3, "DD-PBE0": -14.9, "r²SCAN": -13.9, "PBEsol": -14.3, "PBEsol on the mesh": -15.4}, "principal_values_in_HSE06_MHz": [-270, -224, -224], "axis_of_b_in_HSE06": "0.58 -0.58 0.58", "notes_on_the_results": {"caution": ["Between the one k-point and the mesh, PBEsol differs by over a third in this shell's largest hyperfine coupling, so every method is rough there."]}}, {"nucleus": "⁶⁹Ga", "count": 3, "role": "the one with the most spin in HSE06", "place_Å": "-1.77 -0.68 -1.77", "neighbours": "1 O at 2.05 Å and 3 P at 2.38 to 2.40 Å", "spin_on_each_atom": {"HSE06": 0.107, "DD-PBE0": 0.101, "r²SCAN": 0.1, "PBEsol": 0.092, "PBEsol on the mesh": 0.091}, "spin_in_its_sphere_in_HSE06": {"s": 0.04, "p": 0.046, "d": 0.002}, "isotropic_a_MHz": {"HSE06": 651, "DD-PBE0": 629, "r²SCAN": 663, "PBEsol": 556, "PBEsol on the mesh": 525}, "axial_b_MHz": {"HSE06": 18.0, "DD-PBE0": 16.9, "r²SCAN": 16.6, "PBEsol": 15.6, "PBEsol on the mesh": 15.7}, "principal_values_in_HSE06_MHz": [687, 633, 633], "axis_of_b_in_HSE06": "0.62 0.47 0.62"}, {"nucleus": "⁶⁹Ga", "count": 6, "place_Å": "3.53 4.57 -1.87", "from_the_nearest_atom_with_the_most_spin_Å": 4.0, "neighbours": "4 P at 2.36 to 2.38 Å", "spin_on_each_atom": {"HSE06": 0.016, "DD-PBE0": 0.016, "r²SCAN": 0.016, "PBEsol": 0.016, "PBEsol on the mesh": 0.014}, "spin_in_its_sphere_in_HSE06": {"s": 0.007, "p": 0.006, "d": 0.002}, "isotropic_a_MHz": {"HSE06": 113, "DD-PBE0": 115, "r²SCAN": 119, "PBEsol": 115, "PBEsol on the mesh": 89.5}, "axial_b_MHz": {"HSE06": 2.9, "DD-PBE0": 2.77, "r²SCAN": 3.04, "PBEsol": 2.52, "PBEsol on the mesh": 2.35}, "principal_values_in_HSE06_MHz": [119, 111, 109], "axis_of_b_in_HSE06": "-0.27 -0.32 0.91"}, {"nucleus": "³¹P", "count": 6, "place_Å": "2.16 3.18 -0.52", "from_the_nearest_atom_with_the_most_spin_Å": 2.4, "neighbours": "4 Ga at 2.36 to 2.40 Å", "spin_on_each_atom": {"HSE06": 0.024, "DD-PBE0": 0.025, "r²SCAN": 0.025, "PBEsol": 0.024, "PBEsol on the mesh": 0.024}, "spin_in_its_sphere_in_HSE06": {"s": 0.003, "p": 0.005, "d": 0.002}, "isotropic_a_MHz": {"HSE06": 55.8, "DD-PBE0": 55.0, "r²SCAN": 56.1, "PBEsol": 49.5, "PBEsol on the mesh": 37.6}, "axial_b_MHz": {"HSE06": 4.61, "DD-PBE0": 4.59, "r²SCAN": 4.55, "PBEsol": 4.12, "PBEsol on the mesh": 4.82}, "principal_values_in_HSE06_MHz": [65.0, 52.7, 49.7], "axis_of_b_in_HSE06": "0.50 0.56 0.66"}, {"nucleus": "³¹P", "count": 6, "place_Å": "4.92 5.95 -0.52", "from_the_nearest_atom_with_the_most_spin_Å": 6.08, "neighbours": "4 Ga at 2.36 to 2.38 Å", "spin_on_each_atom": {"HSE06": 0.009, "DD-PBE0": 0.009, "r²SCAN": 0.01, "PBEsol": 0.01, "PBEsol on the mesh": 0.01}, "spin_in_its_sphere_in_HSE06": {"s": 0.003, "p": 0.002}, "isotropic_a_MHz": {"PBEsol": 65.3, "PBEsol on the mesh": 47.9}, "axial_b_MHz": {"HSE06": 1.74, "DD-PBE0": 1.79, "r²SCAN": 1.93, "PBEsol": 1.76, "PBEsol on the mesh": 2.27}, "principal_values_in_HSE06_MHz": [59.7, 55.2, 53.8], "axis_of_b_in_HSE06": "0.55 0.36 0.76"}, {"nucleus": "⁶⁹Ga", "count": 6, "caution": "Some of these results are doubtful; see the notes after them.", "place_Å": "6.29 7.32 -1.87", "from_the_nearest_atom_with_the_most_spin_Å": 7.9, "neighbours": "4 P at 2.36 to 2.37 Å", "spin_on_each_atom": {"HSE06": 0.005, "DD-PBE0": 0.006, "r²SCAN": 0.006, "PBEsol": 0.006, "PBEsol on the mesh": 0.004}, "spin_in_its_sphere_in_HSE06": {"s": 0.002, "p": 0.002}, "isotropic_a_MHz": {"HSE06": 40.2, "DD-PBE0": 44.9, "r²SCAN": 46.6, "PBEsol": 49.9, "PBEsol on the mesh": 26.9}, "axial_b_MHz": {"HSE06": 0.87, "DD-PBE0": 0.9, "r²SCAN": 1.02, "PBEsol": 0.94, "PBEsol on the mesh": 0.53}, "principal_values_in_HSE06_MHz": [41.9, 39.6, 39.1], "axis_of_b_in_HSE06": "-0.06 -0.28 0.96", "notes_on_the_results": {"caution": ["Between the one k-point and the mesh, PBEsol differs by over a third in this shell's largest hyperfine coupling, so every method is rough there."]}}, {"nucleus": "⁶⁹Ga", "count": 3, "caution": "Some of these results are doubtful; see the notes after them.", "place_Å": "-4.58 4.58 0.84", "from_the_nearest_atom_with_the_most_spin_Å": 3.99, "neighbours": "4 P at 2.36 to 2.37 Å", "spin_on_each_atom": {"HSE06": 0.007, "DD-PBE0": 0.007, "r²SCAN": 0.007, "PBEsol": 0.007, "PBEsol on the mesh": 0.009}, "spin_in_its_sphere_in_HSE06": {"s": 0.002, "p": 0.002, "d": 0.002}, "isotropic_a_MHz": {"HSE06": 33.5, "DD-PBE0": 32.0, "r²SCAN": 30.6, "PBEsol": 26.2, "PBEsol on the mesh": 49.8}, "axial_b_MHz": {"HSE06": 1.47, "DD-PBE0": 1.4, "r²SCAN": 1.48, "PBEsol": 1.26, "PBEsol on the mesh": 1.41}, "principal_values_in_HSE06_MHz": [36.5, 32.4, 31.7], "axis_of_b_in_HSE06": "-0.37 0.37 0.85", "notes_on_the_results": {"caution": ["Between the one k-point and the mesh, PBEsol differs by over a third in this shell's largest hyperfine coupling, so every method is rough there."]}}], "agreement_between_methods": {"about": "Each is against HSE06. The overlap is 1 − Σ|s − s′|/Σ(|s| + |s′|) over all atoms, and is 1 where their spins are the same. The counts and the mean are over the shells above that have a principal value of 5 MHz or more in HSE06, and the mean is of the changes' sizes, in the principal value whose axis lies nearest to that of HSE06's largest.", "DD-PBE0": {"overlap_of_the_atoms'_spins": 0.97, "shells_with_the_same_sign_of_a": "8 of 8", "same_strongest_shell": true, "mean_change_in_the_largest_principal_value_percent": 6}, "r²SCAN": {"overlap_of_the_atoms'_spins": 0.96, "shells_with_the_same_sign_of_a": "8 of 8", "same_strongest_shell": true, "mean_change_in_the_largest_principal_value_percent": 8}, "PBEsol": {"overlap_of_the_atoms'_spins": 0.94, "shells_with_the_same_sign_of_a": "8 of 8", "same_strongest_shell": true, "mean_change_in_the_largest_principal_value_percent": 16}}, "host_crystal": {"space_group": "F-43m", "primitive_cell_Å": ["2.7260 -2.7260 0.0000", "-2.7260 0.0000 -2.7260", "2.7260 2.7260 0.0000"], "supercell_matrix": [[-3, -6, -3], [-3, 0, 3], [-3, 0, -3]], "nearest_image_Å": 16.4}, "run_times": ["a rough start in PBEsol or PBEsol+U, an HSE06 relaxation, and the couplings in HSE06 and then in the three other methods, and in PBEsol on a mesh, in VASP (216 atoms): 13,794 s on 32 vCPUs (AMD EPYC)."]}